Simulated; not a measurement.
{"formula": "La3Pt8Au", "space_group": "R3m", "property": "relaxed structure and formation energy", "method": {"name": "r²SCAN", "program": "our DFT code", "known_error": "On alloys and other crystals with few anions or none in our tests, it missed measured formation enthalpies by 0.05 eV per atom and volumes by 1.5% on average. Its competing phases and elements may have used any of our builds. Put on one zero, their energies agreed within 0.13 meV per atom in nine of ten, but about one magnetic run in fifty ended in another state."}, "notes": ["A learned potential took the relaxation's first steps, and DFT finished it. No distortion of lower symmetry was looked for, except any that an order of spins or orbitals brings, so the crystal may be unstable against one.", "The values with spin–orbit coupling rest on a further run, with no atom moved. All the others leave it out. In our tests on six compounds, our DFT code and VASP differed by 0.01 eV per atom on average in the coupling's effect on the formation energy.", "The hull is built from a list of measured and predicted phases of these elements, in the same method. Most of those were relaxed by a learned potential and then loosely by DFT, which in a few left the potential's cell as it was.", "In our tests the cohesive energies of 22 transition metals missed by 0.4 eV per atom on average, and a compound carries its elements' errors in proportion.", "The states at the Fermi level are averaged over about 0.1 eV.", "A label such as La1 counts that element's sites, in the structure's order.", "The formation energy is relative to double hcp La, fcc Pt and fcc Au.", "Our list of phases has no other structure of this formula, so none was compared."], "structure": {"cell": {"a": 5.468, "c": 26.918}, "sites": [["La", "3a", 0, 0, 0], ["La", "3a", 0, 0, 0.1302], ["La", "3a", 0, 0, 0.5191], ["Pt", "3a", 0, 0, 0.3197], ["Pt", "3a", 0, 0, 0.82], ["Pt", "9b", 0.1668, 0.8332, 0.4037], ["Pt", "9b", 0.1683, 0.8317, 0.9028], ["Au", "3a", 0, 0, 0.6387]], "relaxed_in": "r²SCAN", "before_relaxation": {"source": "a calculated one from the Alexandria database", "space_group": "R3m", "cell": {"a": 5.498, "c": 27.069}, "sites": [["La", "3a", 0, 0, 0], ["La", "3a", 0, 0, 0.1303], ["La", "3a", 0, 0, 0.5186], ["Pt", "3a", 0, 0, 0.3195], ["Pt", "3a", 0, 0, 0.8198], ["Pt", "9b", 0.1668, 0.8332, 0.4035], ["Pt", "9b", 0.1682, 0.8318, 0.9026], ["Au", "3a", 0, 0, 0.6379]]}}, "values": {"formation_energy_eV_per_atom": -1.029, "energy_above_hull_meV_per_atom": 0, "cohesive_energy_eV_per_atom": 6.08, "band_gap_eV": 0.0, "states_at_fermi_level_per_eV_per_atom": 0.56, "unenhanced_sommerfeld_coefficient_mJ_per_K2_per_mol_of_atoms": 1.32, "density_g_per_cm3": 15.54, "volume_Å3_per_atom": 19.36, "magnetic_order": "none", "formation_energy_with_spin_orbit_eV_per_atom": -0.994, "band_gap_with_spin_orbit_eV": 0.0, "states_at_fermi_level_with_spin_orbit_per_eV_per_atom": 0.56, "dimensions_of_bonding": 3, "is_polar": true, "nearest_neighbours_Å": {"Pt–Pt": 2.71, "La–Pt": 3.05, "Pt–Au": 3.08}, "neighbours": {"La1": "12 Pt (3 at 3.06, 3 at 3.18 and 6 at 3.33 Å), 3 Au at 3.25 Å and 1 La at 3.50 Å", "La2": "12 Pt (6 at 3.17, 3 at 3.22 and 3 at 3.25 Å) and 4 La (3 at 3.49 and 1 at 3.50 Å)", "La3": "12 Pt (6 at 3.05, 3 at 3.28 and 3 at 3.49 Å), 1 Au at 3.22 Å and 3 La at 3.49 Å", "Pt1": "6 Pt (3 at 2.74 and 3 at 2.76 Å), 3 La at 3.18 Å and 3 Au at 3.18 Å [icosahedron]", "Pt2": "6 Pt at 2.74 Å and 6 La (3 at 3.22 and 3 at 3.28 Å) [icosahedron]", "Pt3": "6 Pt (2 at 2.73, 3 at 2.74 and 1 at 2.76 Å), 1 Au at 3.08 Å and 5 La (2 at 3.17, 2 at 3.33 and 1 at 3.49 Å) [icosahedron]", "Pt4": "6 Pt (2 at 2.71, 2 at 2.74 and 2 at 2.76 Å), 4 La (2 at 3.05, 1 at 3.06 and 1 at 3.25 Å) and 2 Au at 3.31 Å [icosahedron]", "Au": "12 Pt (3 at 3.08, 3 at 3.18 and 6 at 3.31 Å) and 4 La (1 at 3.22 and 3 at 3.25 Å)"}, "lowest_mixture_of_other_formulas": [{"formula": "La7Pt16", "space_group": "I-42m", "share_of_atoms": 0.451, "formation_energy_eV_per_atom": -1.148, "structure_is_by_analogy": true}, {"formula": "La2Pt7", "space_group": "R-3m", "share_of_atoms": 0.382, "formation_energy_eV_per_atom": -0.962, "structure_is_by_analogy": true}, {"formula": "LaPt2Au3", "space_group": "Imm2", "share_of_atoms": 0.167, "formation_energy_eV_per_atom": -0.707, "structure_is_by_analogy": true}], "energy_above_that_mixture_meV_per_atom": -25}, "notes_on_the_results": {"notes": ["The relaxed crystal is itself among the listed phases, one from Alexandria.", "No lower state came from starting with parallel spins."]}, "run_times": {"relaxation_and_ground_state": ["The learned potential PET-MAD, first guess at the structure, which DFT may not use (12 atoms): 11 s on 4 vCPUs (Intel Xeon).", "Our DFT code, r²SCAN single point, 5 runs (12 atoms): from 12 s (49 k-points, spin-polarised) to 54 s (500 k-points) on 4 vCPUs, summing to 2.5 min.", "Our DFT code, r²SCAN relaxation (12 atoms, 196 k-points, 5 steps): 33 s on 4 vCPUs (AMD EPYC 9R45).", "Our DFT code, r²SCAN single point with band energies (12 atoms, 196 k-points, bands at 98 k-points): 65 s on 4 vCPUs (Intel Xeon 6975P-C).", "Our DFT code, r²SCAN single point with density of states (12 atoms, 108 k-points, 864-point k-mesh for the density of states): 35 s on 4 vCPUs (AMD EPYC 9R14).", "Our DFT code, r²SCAN+SOC single point with density of states (12 atoms, 108 k-points, 864-point k-mesh for the density of states): 67 s on 16 vCPUs (AMD EPYC).", "Together these used 37 vCPU-minutes."]}}